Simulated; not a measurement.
{"formula": "BeSeO3·H2O", "space_group": "P2_12_12_1", "property": "electronic permittivity and Born charges", "method": {"name": "HSE06 perturbation theory, with the ions held, on the structure from r²SCAN", "program": "dft", "known_error": "In our tests of HSE06 on 19 crystals without moments, the electronic permittivity was typically 2% from the measured one, and at worst 35% too low, but no tested crystal was molecular or hydrogen-bonded."}, "notes": ["The indices and the reflectance, at normal incidence, hold well below the gap and above the vibrations, and the polarisability is by Clausius and Mossotti's relation. A single permittivity is a mean over directions, and the single index and the reflectance follow from the mean electronic permittivity. The principal indices are listed lowest first, and the birefringence is their spread.", "Tensors have x along a and y in the plane of a and b, and a Born tensor is that of the atom at its site's listed position, with a row for each direction of the field. An element's sites are numbered in the structure's order.", "The structure's stability wasn't tested in HSE06.", "The remaining notes are on the crystal's structure and ground state.", "The gap in r²SCAN is typically 20 to 30% too narrow, by our tests."], "values": {"electronic_permittivity": 2.71, "refractive_index": 1.65, "principal_refractive_indices": [1.593, 1.665, 1.685], "birefringence": 0.092, "reflectance_below_the_gap": 0.06, "electronic_polarisability_Å3_per_formula_unit": 7.14, "electronic_permittivity_tensor": [[2.54, 0, 0], [0, 2.84, 0], [0, 0, 2.77]], "born_charges_e": [{"site": "Be", "mean": 2.06, "tensor": [[1.84, -0.09, -0.04], [-0.27, 2.16, 0.21], [-0.05, -0.09, 2.2]]}, {"site": "H1", "mean": 0.73, "tensor": [[1.02, -0.02, 0.56], [0.2, 0.32, 0.18], [0.51, -0.02, 0.87]]}, {"site": "H2", "mean": 0.68, "tensor": [[0.46, -0.19, 0.01], [-0.2, 1.21, 0.12], [0.02, -0.09, 0.36]]}, {"site": "Se", "mean": 2.62, "tensor": [[2.08, -0.23, 0.31], [-0.34, 2.89, 0.13], [0.32, -0.21, 2.89]]}, {"site": "O1", "mean": -1.65, "tensor": [[-1.46, 0.37, -0.17], [0.94, -2.07, -0.38], [-0.03, -0.45, -1.43]]}, {"site": "O2", "mean": -1.59, "tensor": [[-1.54, -0.26, 0.29], [-0.73, -1.84, 0.52], [0.74, 0.51, -1.39]]}, {"site": "O3", "mean": -1.54, "tensor": [[-1.14, 0.01, 0.4], [-0.07, -1.13, -0.34], [-0.13, -0.52, -2.33]]}, {"site": "O4", "mean": -1.32, "tensor": [[-1.26, 0.06, 0.27], [-0.1, -1.52, 0.2], [0.29, 0.29, -1.18]]}]}, "structure": {"cell": {"a": 5.593, "b": 7.524, "c": 7.819}, "sites": [["Be", "4a", 0.114, 0.2383, 0.2323], ["H", "4a", 0.1325, 0.5918, 0.5588], ["H", "4a", 0.2269, 0.5381, 0.1845], ["Se", "4a", 0.2077, 0.0842, 0.5764], ["O", "4a", 0.091, 0.0874, 0.0836], ["O", "4a", 0.1614, 0.767, 0.2117], ["O", "4a", 0.21, 0.8302, 0.8841], ["O", "4a", 0.2336, 0.4152, 0.142]], "relaxed_in": "r²SCAN", "starting_structure": "a calculated one from the Materials Project"}, "ground_state": {"method": "r²SCAN", "program": "dft", "energy_above_hull_meV_per_atom": 0, "magnetic_order": "none"}, "run_times": {"this_property": ["HSE06 single point (32 atoms, 8 k-points): 20 s on 16 vCPUs (AMD EPYC).", "HSE06 DFPT permittivity and Born charges with their ground state (32 atoms, 8 k-points, further k-points of its own for the field's response): 67 s on 16 vCPUs (AMD EPYC).", "Together these used 23 vCPU-minutes."]}}